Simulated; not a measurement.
{"formula": "Li3GaF6", "space_group": "Pna2_1", "property": "refractive index and optical absorption", "method": {"name": "r²SCAN by independent particles, moved to HSE06's gap, without excitons, local fields, phonons or spin–orbit coupling", "program": "dft", "known_error": "In our tests on 54 crystals with direct gaps over 1.2 eV, it missed the refractive index measured below the gap by 3% on average, while Abbe numbers were about a quarter too high, and absorption near the edge was often only half the measured."}, "notes": ["The onsets rest on HSE06's gap, which is too narrow in such halides, and leave out excitons, which lower a real edge and so take back part of that error. In our tests on five, that gap lay from 1.5 eV under the measured edge of absorption to 0.3 above it.", "The remaining notes are on the crystal's structure and ground state.", "The gap of a halide in r²SCAN is typically 25 to 35% too narrow, by our tests."], "values": {"refractive_index_at_long_wavelengths": 1.41, "electronic_permittivity": 1.98, "refractive_index_at_589_nm": 1.41, "refractive_index_at_589_nm_by_polarisation": {"along a": 1.41, "along b": 1.41, "along c": 1.42}, "birefringence_at_long_wavelengths": 0.011, "birefringence_at_589_nm": 0.012, "abbe_number": 120, "onset_of_direct_absorption_at_1_per_μm_eV": 9.43, "onset_above_band_gap_eV": 0.13, "onset_of_direct_absorption_at_10_per_μm_eV": 9.81, "direct_absorption_at_589_nm_per_μm": 0, "efficiency_of_an_ideal_solar_cell_0.5_μm_thick_by_direct_absorption_percent": 0.0}, "structure": {"cell": {"a": 9.508, "b": 8.342, "c": 4.947}, "sites": [["Li", "4a", 0.1031, 0.0501, 0], ["Li", "4a", 0.1249, 0.6405, 0.4899], ["Li", "4a", 0.1478, 0.4495, 0.9952], ["Ga", "4a", 0.1288, 0.2593, 0.4968], ["F", "4a", 0.0108, 0.4159, 0.6705], ["F", "4a", 0.0231, 0.2556, 0.1734], ["F", "4a", 0.0237, 0.0937, 0.6518], ["F", "4a", 0.2285, 0.4381, 0.3517], ["F", "4a", 0.2399, 0.2664, 0.8118], ["F", "4a", 0.2491, 0.112, 0.3167]], "relaxed_in": "r²SCAN", "starting_structure": "a calculated one from the Materials Cloud three-dimensional crystals database, as copied in the data set Massive Atomic Diversity"}, "ground_state": {"method": "r²SCAN", "program": "dft", "energy_above_hull_meV_per_atom": 0, "magnetic_order": "none"}, "notes_on_the_results": {"notes": ["Every transition is moved up by 1.50 eV, which makes the least direct gap 9.31 eV, as in HSE06. That is also its band gap.", "The transition across r²SCAN's least direct gap, at Γ, is weak: its Kane energy 2|p|²/m is 0.17 eV, as a mean over polarisations (0.00 along a, 0.52 along b and 0.00 along c). The first transition at that point whose mean Kane energy is 1 eV or more lies 0.21 eV higher.", "The polarisations' onsets lie close together: their spread, from where one reaches 1 per μm to where all do, is 0.07 eV.", "Up to 16 eV, the mean ε₂, smoothed, has peaks of 1.3 at 11.2 eV, 2.0 at 13.9 eV and 1.8 at 15.3 eV."]}, "run_times": {"this_property": ["HSE06 single point with band energies (40 atoms, 16 k-points, bands at 4 k-points): 68 s on 16 vCPUs (AMD EPYC).", "r²SCAN single point with independent-particle optics (40 atoms, 54 k-points, 114 empty bands): 20 min on 4 vCPUs (AMD EPYC).", "r²SCAN single point with independent-particle optics (40 atoms, 54 k-points, 1 k-point for the optics, 80 empty bands): 26 s on 16 vCPUs (AMD EPYC).", "Together these used 1.7 vCPU-hours."]}}